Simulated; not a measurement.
{"material": "I4/m Ta₄N₅(100) on Cmcm CrB(010)", "family": "joints between two conductors", "design": {"substrate": "CrB", "film": "Ta4N5", "fit": 1}, "method": "One abrupt interface between two stoichiometric slabs in vacuum, at 0 K, with the film strained to the substrate. Indices are on the axes of each space group's standard setting. Each crystal was relaxed beforehand in r²SCAN+rVV10 in VASP. The learned potential PET-MAD ranked its faces and endings, and with D3 chose the arrangement, and but for magnetic metals and some other magnets set the film's thinning and inner displacements and each slab's far face, which DFT holds as they are. r²SCAN+rVV10 in our DFT code (PAW, 480 eV, dipole correction) relaxed up to 6 Å on each side of the interface, and the same atoms of each slab alone, for up to three pairs of endings. The values are those of the pair with the highest work of separation less the cost of its two cuts, which is the potential's less what the bare slabs gain in DFT.", "check_against_measurements": {"summary": "The works were compared with published values for 30 pairs. The 6 pairs of solid elements, whose values rest on estimated surface energies, were 0.27 J/m² off (root mean square), but the 24 of a metal on a carbide, nitride or boride, mostly measured as liquid drops and then raised by 28% (the median by which the solid metals' calculated surface energies exceed their liquids' measured surface tensions), were 1.3 J/m² too high on average, and their differences hardly beat predicting none (1.15 against 1.26 J/m²). The work functions of 41 faces, nearly all of elements, were 0.31 eV off, and 0.11 eV too low on average. Works between other compounds, and the distance, are unchecked. About a fifth of the library was added after this comparison: most of its magnets, ordered alloys and semimetals, every crystal of over 24 atoms, and those with Pr, Nd or a noble gas.", "properties": {"work of separation": {"bar": "missed, with an error in a change of 1.18 J/m², against a bar of 0.45 and 1.44 for predicting no change", "least_change_taken_as_resolved": "1.45 J/m²"}, "contact potential": {"bar": "missed, with an error in a change of 0.41 eV, against a bar of 0.30 and 0.82 for predicting no change", "least_change_taken_as_resolved": "0.45 eV"}}}, "warnings": ["Nothing tests how far the two crystals would react in time, or whether this interface could be grown. Other faces, endings or oxygen contents can give very different values."], "caution": "Some of these results are doubtful; see the notes after them.", "substrate": {"formula": "CrB", "space_group": "Cmcm", "lattice_lengths_A": [2.905, 7.79, 2.899], "face": "(010)", "cells_in_the_ending": 1, "outer_planes_before_relaxing": "Cr, B at 0.6 Å, B at 1.6 Å, Cr at 2.3 Å", "on_the_relaxed_bare_face": "each element's outermost atom lies at a depth of 0.0 Å for Cr and 0.4 Å for B", "bare_work_function_eV": 4.25}, "film": {"formula": "Ta4N5", "space_group": "I4/m", "lattice_lengths_A": [6.849, 6.849, 4.263], "face": "(100)", "cells_in_the_ending": 1, "outer_planes_before_relaxing": "TaN, TaN at 0.8 Å, TaN at 1.4 Å, TaN at 2.1 Å", "on_the_relaxed_bare_face": "each element's outermost atom lies at a depth of 0.0 Å for N and 0.3 Å for Ta", "note": "The lattice lengths are the unstrained crystal's, and the bare levels the strained film's.", "bare_work_function_eV": 3.49}, "fit": "3 cells of Ta₄N₅(100) on 10 of CrB(010), with [001] along [101], in 84.2 Å² and 228 atoms; the film is strained by −0.1% and −3.7% in the plane and +1.9% along its normal", "values": {"work_of_separation_J_per_m2": 4.25, "shortest_distance_across_A": 1.94, "contact_potential_eV": -0.77}, "standard_errors": {}, "definitions": {"work_of_separation_J_per_m2": "The energy to part the interface into two relaxed slabs, with the film still strained.", "shortest_distance_across_A": "The shortest distance between an atom of the substrate and one of the film.", "contact_potential_eV": "The film's work function less the substrate's, on the bare faces that join."}, "search": ["the learned potential PET-MAD, with D3's dispersion, relaxed 32 placings of 4 pairs of endings, and has a work of separation of 4.33 J/m² for this one", "CrB ends, before relaxing and in one cell of its face, in Cr, B at 0.6 Å, B at 1.6 Å, Cr at 2.3 Å", "Ta₄N₅ ends, before relaxing and in one cell of its face, in TaN, TaN at 0.8 Å, TaN at 1.4 Å, TaN at 2.1 Å"], "other_endings": ["in the same DFT with Ta₄N₅ ending in N, TaN at 0.7 Å, TaN at 1.4 Å, TaN at 2.0 Å, which ranks 0.87 J/m² behind: contact potential +0.01 eV and work of separation 3.44 J/m², with a bare work function of 4.27 eV for Ta₄N₅ and N–Cr nearest across (its joined cell's furthest atom, of Ta, moved 1.53 Å; less sure, for a rearranged joined cell)", "in the same DFT with CrB ending in B, Cr at 0.6 Å, Cr at 2.3 Å, B at 2.9 Å, which ranks 0.99 J/m² behind: contact potential −1.52 eV and work of separation 3.09 J/m², with a bare work function of 5.01 eV for CrB and N–B nearest across (its joined cell's furthest atom, of Ta, moved 0.80 Å)"], "bonding": "shortest distance across 1.94 Å (N–Cr, the film's atom first); contacts within 1.17 times their covalent radii and 0.7 Å of both atoms' shortest: N–Cr 7.1 per nm² at 1.94–2.13 Å, Ta–B 9.5 per nm² at 2.34–2.95 Å, Ta–Cr 14.3 per nm² at 2.44–3.20 Å", "structure": {"cell_A": [[2.899, 2.905, 0.0], [-14.493, 14.523, 0.0], [0.0, 0.0, 38.4]], "symbols": "Cr B B Cr Cr B B Cr Cr B B Cr Cr B B Cr Cr B B Cr Cr B B Cr Cr B B Cr Cr B B Cr Cr B B Cr Cr B B Cr Cr B B Cr Cr B B Cr Cr B B Cr Cr B B Cr Cr B B Cr Cr B B Cr Cr B B Cr Cr B B Cr Cr B B Cr Cr B B Cr Cr B B Cr Cr B B Cr Cr B B Cr Cr B B Cr Cr B B Cr Cr B B Cr Cr B B Cr Cr B B Cr Cr B B Cr Cr B B Cr N N Ta N Ta Ta N Ta N N N Ta N Ta Ta N Ta N N N Ta N Ta Ta N Ta N N N Ta N Ta Ta N Ta N N N Ta N Ta Ta N Ta N N N Ta N Ta Ta N Ta N N N Ta N Ta Ta N Ta N N N Ta N Ta Ta N Ta N N N Ta N Ta Ta N Ta N N N Ta N Ta Ta N Ta N N N Ta N Ta Ta N Ta N N N Ta N Ta Ta N Ta N", "substrate_atoms": 120, "positions_from_the_learned_potential_A": [[-9.42, 14.52, 6.71], [-10.87, 13.07, 7.14], [-9.42, 13.07, 8.23], [-10.87, 11.62, 8.87], [-9.42, 13.07, 10.48], [-10.87, 11.62, 11.1], [-9.42, 11.62, 12.12], [-10.86, 13.06, 12.73], [-9.39, 14.49, 14.35], [-10.85, 13.05, 14.99], [-9.41, 13.06, 16.04], [-10.87, 11.62, 16.63], [-12.32, 14.52, 6.71], [-10.87, 15.97, 7.14], [-12.32, 13.07, 8.23], [-10.87, 14.53, 8.87], [-12.32, 13.07, 10.48], [-10.87, 14.52, 11.1], [-9.42, 14.52, 12.12], [-10.86, 15.97, 12.71], [-12.28, 14.47, 14.3], [-10.82, 15.92, 14.92], [-12.29, 13.03, 16.03], [-10.85, 14.5, 16.56], [-6.52, 11.62, 6.71], [-7.97, 10.16, 7.14], [-6.52, 10.17, 8.23], [-7.97, 8.72, 8.87], [-6.52, 10.17, 10.48], [-7.97, 8.71, 11.1], [-6.52, 8.71, 12.12], [-7.98, 10.17, 12.72], [-6.55, 11.64, 14.33], [-7.99, 10.18, 14.96], [-6.55, 10.2, 15.95], [-7.99, 8.74, 16.6], [-9.42, 11.62, 6.71], [-7.97, 13.07, 7.14], [-9.42, 10.17, 8.23], [-7.97, 11.62, 8.87], [-9.42, 10.17, 10.48], [-7.97, 11.62, 11.1], [-6.52, 11.62, 12.12], [-7.97, 13.07, 12.73], [-9.42, 11.62, 14.36], [-7.97, 13.07, 14.99], [-9.43, 10.18, 15.99], [-7.96, 11.62, 16.6], [-3.62, 8.71, 6.71], [-5.07, 7.26, 7.14], [-3.62, 7.26, 8.23], [-5.07, 5.81, 8.87], [-3.62, 7.26, 10.48], [-5.07, 5.81, 11.1], [-3.62, 5.81, 12.12], [-5.07, 7.27, 12.74], [-3.64, 8.74, 14.36], [-5.11, 7.31, 14.98], [-3.7, 7.34, 16.05], [-5.21, 5.94, 16.63], [-6.52, 8.71, 6.71], [-5.07, 10.16, 7.14], [-6.52, 7.26, 8.23], [-5.07, 8.72, 8.87], [-6.52, 7.26, 10.48], [-5.07, 8.71, 11.1], [-3.62, 8.71, 12.12], [-5.08, 10.17, 12.72], [-6.55, 8.74, 14.31], [-5.1, 10.21, 14.94], [-6.59, 7.34, 15.97], [-5.14, 8.79, 16.53], [-0.73, 5.81, 6.71], [-2.17, 4.35, 7.14], [-0.72, 4.36, 8.23], [-2.17, 2.91, 8.87], [-0.72, 4.36, 10.48], [-2.17, 2.9, 11.1], [-0.72, 2.9, 12.12], [-2.18, 4.36, 12.76], [-0.74, 5.83, 14.4], [-2.19, 4.38, 15.02], [-0.7, 4.34, 15.98], [-2.14, 2.89, 16.6], [-3.62, 5.81, 6.71], [-2.17, 7.26, 7.14], [-3.62, 4.36, 8.23], [-2.17, 5.81, 8.87], [-3.62, 4.36, 10.48], [-2.17, 5.81, 11.1], [-0.72, 5.81, 12.12], [-2.18, 7.27, 12.76], [-3.65, 5.83, 14.41], [-2.21, 7.29, 15.05], [-3.66, 4.41, 16.08], [-2.2, 5.84, 16.72], [2.17, 2.9, 6.71], [0.73, 1.45, 7.14], [-12.32, 15.98, 8.23], [-13.77, 14.53, 8.87], [-12.32, 15.98, 10.48], [-13.77, 14.52, 11.1], [-12.32, 14.52, 12.12], [0.73, 1.45, 12.72], [2.2, 2.88, 14.31], [0.77, 1.41, 14.91], [-12.25, 15.9, 15.9], [-13.68, 14.45, 16.48], [-0.73, 2.9, 6.71], [0.73, 4.35, 7.14], [-0.72, 1.45, 8.23], [0.73, 2.91, 8.87], [-0.72, 1.45, 10.48], [0.72, 2.9, 11.1], [2.17, 2.9, 12.12], [0.73, 4.36, 12.74], [-0.71, 2.89, 14.36], [0.76, 4.33, 14.97], [-0.65, 1.39, 15.97], [0.86, 2.79, 16.54], [-12.31, 13.05, 31.69], [-9.48, 13.12, 31.02], [-11.04, 11.78, 30.89], [-9.56, 10.3, 30.65], [-8.15, 11.8, 30.08], [-8.16, 8.89, 30.12], [-6.69, 10.33, 29.56], [-10.01, 13.66, 28.93], [-11.59, 12.34, 28.99], [-8.61, 12.25, 28.25], [-8.58, 9.32, 27.6], [-7.23, 10.87, 27.48], [-10.59, 14.25, 26.83], [-11.99, 12.74, 26.76], [-9.11, 12.76, 26.3], [-10.53, 11.28, 26.06], [-9.0, 9.73, 25.52], [-7.7, 11.34, 25.39], [-12.48, 13.23, 24.76], [-9.54, 13.2, 24.14], [-11.13, 11.88, 24.01], [-9.61, 10.36, 23.47], [-8.12, 11.77, 23.17], [-8.12, 8.86, 22.84], [-6.67, 10.31, 22.35], [-10.02, 13.67, 21.89], [-11.57, 12.32, 21.89], [-8.65, 12.3, 21.18], [-8.41, 9.15, 20.14], [-7.38, 11.02, 20.47], [-10.72, 14.37, 19.72], [-12.45, 13.19, 18.64], [-9.54, 13.18, 18.52], [-10.9, 11.65, 18.67], [-9.3, 10.04, 18.38], [-8.0, 11.64, 18.57], [-7.48, 8.21, 31.69], [-4.65, 8.28, 31.02], [-6.21, 6.94, 30.89], [-4.72, 5.46, 30.65], [-3.32, 6.96, 30.08], [-3.32, 4.05, 30.12], [-1.86, 5.48, 29.56], [-5.18, 8.82, 28.93], [-6.76, 7.5, 28.99], [-3.78, 7.41, 28.25], [-3.75, 4.47, 27.6], [-2.4, 6.03, 27.48], [-5.76, 9.41, 26.83], [-7.16, 7.9, 26.76], [-4.28, 7.92, 26.3], [-5.7, 6.44, 26.06], [-4.17, 4.89, 25.52], [-2.87, 6.5, 25.39], [-7.65, 8.39, 24.76], [-4.71, 8.35, 24.14], [-6.3, 7.04, 24.01], [-4.81, 5.55, 23.48], [-3.32, 6.96, 23.27], [-3.38, 4.11, 22.86], [-1.83, 5.47, 22.71], [-5.08, 8.73, 21.76], [-6.75, 7.49, 21.94], [-3.79, 7.43, 21.21], [-3.84, 4.57, 20.71], [-2.41, 6.05, 20.74], [-5.48, 9.11, 19.67], [-7.12, 7.85, 18.93], [-4.14, 7.77, 18.61], [-5.53, 6.26, 18.72], [-3.97, 4.7, 18.48], [-2.59, 6.23, 18.65], [-2.64, 3.37, 31.69], [0.19, 3.44, 31.02], [-1.38, 2.1, 30.89], [0.11, 0.62, 30.65], [1.51, 2.11, 30.08], [-12.99, 13.73, 30.12], [-11.52, 15.17, 29.56], [-0.35, 3.98, 28.93], [-1.93, 2.65, 28.99], [1.05, 2.57, 28.25], [-13.41, 14.16, 27.6], [-12.06, 15.71, 27.48], [-0.93, 4.56, 26.83], [-2.33, 3.06, 26.76], [0.55, 3.08, 26.3], [-0.87, 1.6, 26.06], [-13.83, 14.57, 25.52], [-12.53, 16.18, 25.39], [-2.82, 3.55, 24.76], [0.12, 3.51, 24.14], [-1.47, 2.2, 24.01], [0.09, 0.64, 23.46], [1.63, 2.0, 23.31], [-12.92, 13.68, 22.84], [-11.56, 15.21, 22.25], [-0.15, 3.79, 22.04], [-1.9, 2.64, 22.09], [1.09, 2.53, 21.39], [-13.63, 14.38, 20.01], [-12.21, 15.86, 20.14], [-0.88, 4.52, 20.24], [-2.36, 3.09, 20.2], [-0.48, 4.11, 18.29], [-1.68, 2.41, 18.46], [-0.2, 0.93, 18.48], [1.06, 2.57, 18.67]], "relaxed_positions_A": [[-9.42, 14.52, 6.71], [-10.87, 13.07, 7.14], [-9.42, 13.07, 8.23], [-10.87, 11.62, 8.87], [-9.42, 13.07, 10.48], [-10.87, 11.62, 11.1], [-9.42, 11.62, 12.12], [-10.86, 13.06, 12.75], [-9.4, 14.5, 14.37], [-10.86, 13.05, 15.04], [-9.42, 13.06, 16.08], [-10.87, 11.61, 16.66], [-12.32, 14.52, 6.71], [-10.87, 15.97, 7.14], [-12.32, 13.07, 8.23], [-10.87, 14.53, 8.87], [-12.32, 13.07, 10.48], [-10.87, 14.52, 11.1], [-9.42, 14.52, 12.12], [-10.86, 15.97, 12.74], [-12.28, 14.49, 14.34], [-10.83, 15.94, 14.98], [-12.29, 13.05, 16.07], [-10.85, 14.51, 16.6], [-6.52, 11.62, 6.71], [-7.97, 10.16, 7.14], [-6.52, 10.17, 8.23], [-7.97, 8.72, 8.87], [-6.52, 10.17, 10.48], [-7.97, 8.71, 11.1], [-6.52, 8.71, 12.12], [-7.97, 10.17, 12.75], [-6.54, 11.64, 14.37], [-7.98, 10.18, 15.02], [-6.54, 10.19, 16.03], [-7.99, 8.73, 16.64], [-9.42, 11.62, 6.71], [-7.97, 13.07, 7.14], [-9.42, 10.17, 8.23], [-7.97, 11.62, 8.87], [-9.42, 10.17, 10.48], [-7.97, 11.62, 11.1], [-6.52, 11.62, 12.12], [-7.97, 13.07, 12.75], [-9.43, 11.62, 14.38], [-7.98, 13.07, 15.04], [-9.42, 10.17, 16.05], [-7.96, 11.61, 16.63], [-3.62, 8.71, 6.71], [-5.07, 7.26, 7.14], [-3.62, 7.26, 8.23], [-5.07, 5.81, 8.87], [-3.62, 7.26, 10.48], [-5.07, 5.81, 11.1], [-3.62, 5.81, 12.12], [-5.08, 7.27, 12.75], [-3.65, 8.73, 14.37], [-5.11, 7.3, 15.02], [-3.69, 7.32, 16.07], [-5.17, 5.9, 16.62], [-6.52, 8.71, 6.71], [-5.07, 10.16, 7.14], [-6.52, 7.26, 8.23], [-5.07, 8.72, 8.87], [-6.52, 7.26, 10.48], [-5.07, 8.71, 11.1], [-3.62, 8.71, 12.12], [-5.08, 10.17, 12.74], [-6.55, 8.74, 14.35], [-5.1, 10.21, 15.0], [-6.58, 7.32, 16.06], [-5.12, 8.77, 16.57], [-0.73, 5.81, 6.71], [-2.17, 4.35, 7.14], [-0.72, 4.36, 8.23], [-2.17, 2.91, 8.87], [-0.72, 4.36, 10.48], [-2.17, 2.9, 11.1], [-0.72, 2.9, 12.12], [-2.18, 4.36, 12.75], [-0.74, 5.82, 14.37], [-2.19, 4.38, 15.0], [-0.7, 4.34, 15.95], [-2.11, 2.87, 16.57], [-3.62, 5.81, 6.71], [-2.17, 7.26, 7.14], [-3.62, 4.36, 8.23], [-2.17, 5.81, 8.87], [-3.62, 4.36, 10.48], [-2.17, 5.81, 11.1], [-0.72, 5.81, 12.12], [-2.18, 7.27, 12.76], [-3.64, 5.83, 14.39], [-2.21, 7.29, 15.04], [-3.65, 4.39, 16.05], [-2.2, 5.84, 16.65], [2.17, 2.9, 6.71], [0.73, 1.45, 7.14], [-12.32, 15.98, 8.23], [-13.77, 14.53, 8.87], [-12.32, 15.98, 10.48], [-13.77, 14.52, 11.1], [-12.32, 14.52, 12.12], [0.73, 1.45, 12.73], [2.22, 2.88, 14.33], [0.77, 1.42, 14.96], [-12.26, 15.92, 15.98], [-13.71, 14.46, 16.54], [-0.73, 2.9, 6.71], [0.73, 4.35, 7.14], [-0.72, 1.45, 8.23], [0.73, 2.91, 8.87], [-0.72, 1.45, 10.48], [0.72, 2.9, 11.1], [2.17, 2.9, 12.12], [0.72, 4.36, 12.74], [-0.72, 2.89, 14.35], [0.76, 4.32, 14.98], [-0.65, 1.38, 15.98], [0.82, 2.81, 16.55], [-12.28, 13.02, 31.69], [-9.45, 13.08, 31.03], [-11.01, 11.75, 30.9], [-9.53, 10.26, 30.66], [-8.13, 11.76, 30.09], [-8.13, 8.86, 30.13], [-6.66, 10.29, 29.56], [-9.99, 13.62, 28.94], [-11.57, 12.3, 29.0], [-8.58, 12.21, 28.26], [-8.55, 9.28, 27.61], [-7.2, 10.83, 27.48], [-10.57, 14.21, 26.84], [-11.97, 12.71, 26.77], [-9.09, 12.72, 26.3], [-10.5, 11.24, 26.06], [-8.97, 9.7, 25.52], [-7.67, 11.3, 25.4], [-12.45, 13.19, 24.77], [-9.52, 13.16, 24.15], [-11.1, 11.85, 24.02], [-9.58, 10.32, 23.47], [-8.13, 11.76, 23.14], [-8.13, 8.86, 22.68], [-6.62, 10.25, 22.55], [-9.94, 13.58, 21.89], [-11.58, 12.32, 21.89], [-8.63, 12.27, 21.15], [-8.45, 9.18, 20.31], [-7.31, 10.95, 20.57], [-10.73, 14.37, 19.7], [-12.41, 13.15, 18.76], [-9.51, 13.15, 18.55], [-10.85, 11.59, 18.7], [-9.27, 10.01, 18.48], [-7.99, 11.63, 18.6], [-7.45, 8.17, 31.69], [-4.62, 8.24, 31.03], [-6.18, 6.9, 30.9], [-4.7, 5.42, 30.66], [-3.3, 6.92, 30.09], [-3.3, 4.01, 30.13], [-1.83, 5.45, 29.56], [-5.16, 8.78, 28.94], [-6.73, 7.46, 29.0], [-3.75, 7.37, 28.26], [-3.72, 4.44, 27.61], [-2.37, 5.99, 27.48], [-5.74, 9.37, 26.84], [-7.14, 7.87, 26.77], [-4.26, 7.88, 26.3], [-5.67, 6.4, 26.06], [-4.14, 4.86, 25.52], [-2.84, 6.46, 25.4], [-7.62, 8.35, 24.77], [-4.68, 8.32, 24.15], [-6.27, 7.01, 24.02], [-4.77, 5.49, 23.49], [-3.31, 6.93, 23.23], [-3.34, 4.07, 22.8], [-1.79, 5.42, 22.76], [-5.06, 8.69, 21.86], [-6.73, 7.46, 21.92], [-3.78, 7.41, 21.15], [-3.72, 4.45, 20.65], [-2.42, 6.05, 20.81], [-5.49, 9.13, 19.69], [-7.02, 7.76, 18.94], [-4.1, 7.74, 18.64], [-5.45, 6.19, 18.71], [-3.89, 4.63, 18.45], [-2.51, 6.14, 18.63], [-2.62, 3.33, 31.69], [0.21, 3.4, 31.03], [-1.35, 2.06, 30.9], [0.13, 0.58, 30.66], [1.53, 2.08, 30.09], [-12.96, 13.7, 30.13], [-11.49, 15.13, 29.56], [-0.33, 3.94, 28.94], [-1.9, 2.62, 29.0], [1.08, 2.53, 28.26], [-13.38, 14.12, 27.61], [-12.03, 15.67, 27.48], [-0.9, 4.53, 26.84], [-2.3, 3.02, 26.77], [0.58, 3.04, 26.3], [-0.84, 1.56, 26.06], [-13.8, 14.54, 25.52], [-12.51, 16.15, 25.4], [-2.79, 3.51, 24.77], [0.15, 3.48, 24.15], [-1.44, 2.16, 24.02], [0.09, 0.62, 23.5], [1.66, 1.96, 23.33], [-12.93, 13.67, 22.84], [-11.54, 15.18, 22.27], [-0.16, 3.78, 22.07], [-1.88, 2.6, 22.09], [1.09, 2.53, 21.44], [-13.62, 14.36, 20.18], [-12.22, 15.86, 20.14], [-0.88, 4.51, 20.29], [-2.3, 3.02, 20.13], [-0.59, 4.21, 18.28], [-1.66, 2.38, 18.39], [-0.17, 0.89, 18.58], [1.0, 2.62, 18.64]], "largest_force_eV_per_A": 0.048}, "notes_on_the_results": {"warnings": ["The joined cell has rearranged, moving an atom of Ta in Ta₄N₅ by 2.0 Å, and another search could end elsewhere."]}, "run_times": ["structure search with the learned potential PET-MAD and D3 (228 atoms): 558 s on 16 vCPUs (AMD EPYC).", "r²SCAN+rVV10 relaxation of a slab in our DFT code, 7 runs (108 to 228 atoms): 191 to 2,592 s each on 16 vCPUs (AMD EPYC).", "r²SCAN+rVV10 single point of a slab in our DFT code, 7 runs (108 to 228 atoms): 97 to 661 s each on 16 vCPUs (AMD EPYC, Intel Xeon)."]}